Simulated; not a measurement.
{"formula": "Y5HfAs6", "space_group": "C2/m", "property": "Bader charges", "method": {"name": "r²SCAN, with Bader's analysis of the density", "program": "our DFT code", "known_error": "In our tests on over 100 crystals, our DFT code's and VASP's mean charges of an element differed by 0.01 e in the median, and by about 0.3 e at most, in perchlorates, where our DFT code's match a calculation with all the electrons."}, "notes": ["A Bader charge is not an oxidation state: in a salt it's usually smaller, and in an alloy it also counts how the atoms share the space.", "Our own script averages the atoms' charges, and gives any maximum of the density on a bond between two like atoms of a non-metal or metalloid to those atoms.", "Electrons between the atoms, as in an electride, count as an atom's unless the density has a maximum there.", "The values leave out spin–orbit coupling."], "structure": {"cell": {"a": 7.034, "b": 12.172, "c": 7.03, "beta": 109.55}, "sites": [["Y", "2a", 0, 0, 0], ["Y", "4g", 0, 0.3305, 0], ["Y", "4h", 0, 0.1658, 0.5], ["Hf", "2d", 0, 0.5, 0.5], ["As", "4i", 0.26, 0, 0.7443], ["As", "8j", 0.2417, 0.3389, 0.7423]], "relaxed_in": "r²SCAN", "starting_structure": "a calculated one from the Alexandria database"}, "values": {"mean_charges_e": {"Y": 1.8, "Hf": 1.88, "As": -1.81}, "mean_basin_volumes_Å3": {"Y": 15.4, "Hf": 14.9, "As": 31.9}}, "ground_state": {"method": "r²SCAN", "program": "our DFT code", "energy_above_hull_meV_per_atom": 2, "magnetic_order": "none"}, "run_times": {"this_property": ["Our DFT code, r²SCAN single point with Bader charges (12 atoms, 288 k-points): 18 s on 16 vCPUs (AMD EPYC)."]}}